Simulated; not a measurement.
{"formula": "Y6PtSn2", "space_group": "P-62m", "property": "relaxed structure and formation energy", "method": {"name": "r²SCAN", "program": "dft", "known_error": "On alloys and other crystals with few anions or none in our tests, it missed measured formation enthalpies by 0.05 eV per atom and volumes by 1.5% on average. Its competing phases and elements may have used any of our builds. Put on one zero, their energies agreed within 0.13 meV per atom in nine of ten, but about one magnetic run in fifty ended in another state."}, "notes": ["A learned potential took the relaxation's first steps, and DFT finished it. No distortion of lower symmetry was looked for, except any that an order of spins or orbitals brings, so the crystal may be unstable against one.", "The values with spin–orbit coupling rest on a further run, with no atom moved and the spins started along c. All the others leave it out.", "The hull is built from a list of measured and predicted phases of these elements, in the same method. Most of those were relaxed by a learned potential and then loosely by DFT, which in a few left the potential's cell as it was.", "In our tests the cohesive energies of 22 transition metals missed by 0.4 eV per atom on average, and a compound carries its elements' errors in proportion.", "The states at the Fermi level are averaged over about 0.1 eV.", "A label such as Y1 counts that element's sites, in the structure's order.", "The formation energy is relative to hcp Y (ferromagnetic in r²SCAN, unlike the real metal; the moments lower that metal by about 40 meV per Y atom), fcc Pt and grey Sn.", "Our list of phases has no other structure of this formula, so none was compared.", "r²SCAN puts grey tin, the reference for Sn, about 0.1 eV per atom too far below white tin, the metal (against the real difference in Mehl et al., arXiv:2010.07168). So a metal's formation energy can be about 0.1 eV too high for each Sn atom, as our fit to measured intermetallics also finds, with a wide scatter. That changes its energy above the hull only where elemental Sn is a competing phase.", "r²SCAN can give a metal moments that are too large, or that the real one lacks, and can choose the wrong order."], "values": {"formation_energy_eV_per_atom": -0.814, "energy_above_hull_meV_per_atom": 35, "cohesive_energy_eV_per_atom": 4.92, "band_gap_eV": 0.0, "states_at_fermi_level_per_eV_per_atom": 0.56, "unenhanced_sommerfeld_coefficient_mJ_per_K2_per_mol_of_atoms": 1.32, "density_g_per_cm3": 6.38, "volume_Å3_per_atom": 27.92, "magnetic_order": "ferromagnetic", "kind_of_order_is_decided_in_this_method": true, "net_moment_μB_per_formula_unit": 3.13, "formation_energy_with_spin_orbit_eV_per_atom": -0.814, "band_gap_with_spin_orbit_eV": 0.0, "states_at_fermi_level_with_spin_orbit_per_eV_per_atom": 0.61, "dimensions_of_bonding": 3, "is_polar": false, "nearest_neighbours_Å": {"Y–Pt": 2.91, "Y–Sn": 3.23}, "neighbours": {"Y1": "4 Sn at 3.28 Å, 1 Pt at 3.37 Å and 6 Y (4 at 3.60 and 2 at 3.61 Å)", "Y2": "2 Pt at 2.91 Å (90° apart), 2 Sn at 3.23 Å and 8 Y (2 at 3.56, 4 at 3.60 and 2 at 3.61 Å)", "Pt": "9 Y (6 at 2.91 and 3 at 3.37 Å)", "Sn": "9 Y (3 at 3.23 and 6 at 3.28 Å)"}, "lowest_mixture_of_other_formulas": [{"formula": "Y5Sn3", "space_group": "P6_3/mcm", "share_of_atoms": 0.593, "formation_energy_eV_per_atom": -0.866, "structure_is_from": "the Materials Project"}, {"formula": "Y3Pt", "space_group": "Pnma", "share_of_atoms": 0.296, "formation_energy_eV_per_atom": -0.756, "structure_is_from": "the Materials Project"}, {"formula": "Y2Pt", "space_group": "Pnma", "share_of_atoms": 0.111, "formation_energy_eV_per_atom": -0.998, "structure_is_from": "the Materials Project"}], "energy_above_that_mixture_meV_per_atom": 35}, "structure": {"cell": {"a": 8.384, "c": 4.128}, "sites": [["Y", "3f", 0.4023, 0, 0], ["Y", "3g", 0.7549, 0, 0.5], ["Pt", "1a", 0, 0, 0], ["Sn", "2d", "1/3", "2/3", 0.5]], "relaxed_in": "r²SCAN", "before_relaxation": {"source": "a calculated one from the Alexandria database", "space_group": "P-62m", "cell": {"a": 8.376, "c": 4.139}, "sites": [["Y", "3f", 0.4012, 0, 0], ["Y", "3g", 0.7541, 0, 0.5], ["Pt", "1a", 0, 0, 0], ["Sn", "2d", "1/3", "2/3", 0.5]]}}, "run_times": {"relaxation_and_ground_state": ["The learned potential PET-MAD, first guess at the structure, which DFT may not use (9 atoms): 13 s on 4 vCPUs (AMD EPYC).", "r²SCAN single point, 7 runs: from 15 s (9 atoms, 250 k-points, light settings) to 50 s (9 atoms, 432 k-points, spin-polarised) on 4 vCPUs, summing to 3.3 min.", "r²SCAN single point, 6 runs (spin-polarised): from 12 s (9 atoms, 250 k-points, light settings) to 62 s (18 atoms, 5×5×5 k-mesh, light settings) on 16 vCPUs (AMD EPYC), summing to 3.1 min.", "r²SCAN relaxation, 3 runs (spin-polarised): from 17 s (9 atoms, 225 k-points, 6 steps) to 69 s (18 atoms, 84 k-points, 5 steps) on 16 vCPUs (AMD EPYC), summing to 2.4 min.", "r²SCAN single point with band energies (9 atoms, 432 k-points, bands at 98 k-points, spin-polarised): 28 s on 16 vCPUs (AMD EPYC).", "r²SCAN single point with density of states (9 atoms, 112 k-points, 896-point k-mesh for the density of states, spin-polarised): 15 s on 16 vCPUs (AMD EPYC).", "r²SCAN+SOC single point with density of states (9 atoms, 112 k-points, 896-point k-mesh for the density of states): 40 s on 16 vCPUs (Intel Xeon).", "Together these used 2.1 vCPU-hours."]}}